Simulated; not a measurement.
{"material": "amorphous La₅₄Si₂₈Ta₁₈ oxide", "family": "amorphous high-κ oxides", "design": {"base": "La", "second": "Si", "second_percent": 28, "third": "Ta", "third_percent": 18, "fourth": null, "fourth_percent": 0, "nitrogen": 0}, "nominal_atomic_percent": {"La": 19.15, "O": 64.54, "Si": 9.93, "Ta": 6.38}, "method": "One cell of this glass, which learned potentials quenched from the melt and DFT then relaxed. One cell's values scatter about the glass's. Springs kept the hot anions from pairing. So fast a quench leaves more disorder than a real glass has, and the composition may really crystallise or unmix. VASP then calculated the cells in r²SCAN+rVV10 at one k-point, without spin. A cell counts as relaxed if no force is over 0.15 eV/Å. A learned potential proposes how the ions follow a strain or a field, and directions in which it slides are pinned. That can leave one cell's modulus a fifth too high. The moduli are Voigt's averages, an upper bound. Neighbours are counted within 1.32 times the cation's usual distance to its three nearest anions, and their means are over the cations. The mean bond length averages each kind of bond's median. The formation energy is from the elements' crystals and molecules, whose runs had their own cutoff and k-meshes, with no correction. The electrons' responses are plain r²SCAN's. The spectrum is of independent electrons on a finer mesh, with the empty bands raised by HSE06's shift. Tauc's line is fitted where α is 30,000 to 200,000 per cm, and no gap is given where it ends well below the cells' lowest transitions. The index is at 633 nm, from ε∞ in a finite field, with that spectrum's dispersion.", "check_against_measurements": {"summary": "Against measurements on dense films and bulk glasses of oxides and oxynitrides, this method's mean error, and its root-mean-square error in a change, were: density 1% low and 5% (45 cases); Young's modulus 18% low and 21% (29 cases); index 1% high and 3% (34 cases); dielectric constant κ 3% low and 37% (76 cases); Tauc gap 13% low and 23% (31 cases, and 1 with no value). Over amorphous materials of all sorts, they were 1% high and 2% for 50 bond lengths, and 1% high and 13% for 53 coordination numbers. No formation energy or thermal conductivity was compared.", "properties": {"density": {"bar": "met", "least_change_taken_as_resolved": "12%"}, "Young's modulus": {"bar": "missed, with an error in a change of 21% (23% among films), against a bar of 11% and 64% for predicting no change", "least_change_taken_as_resolved": "26%"}, "refractive index": {"bar": "missed, with an error in a change of 4.1% among films, against a bar of 3.5% and 19% for predicting no change", "least_change_taken_as_resolved": "7%"}, "dielectric constant κ": {"bar": "missed, with an error in a change of 37% (45% among films), against a bar of 15% and 90% for predicting no change", "least_change_taken_as_resolved": "57%"}, "Tauc gap": {"bar": "missed, with an error in a change of 23%, against a bar of 9% and 39% for predicting no change", "least_change_taken_as_resolved": "26%"}, "mean bond length": {"bar": "missed, with an error in a change of 2.7% among films, against a bar of 2% and 22% for predicting no change", "least_change_taken_as_resolved": "4%"}, "mean coordination number": {"bar": "missed, with an error in a change of 13% (15% among films), against a bar of 10% and 69% for predicting no change", "least_change_taken_as_resolved": "17%"}}}, "known_limit": "In the comparison with measurements, five of nine films with much La or Zr had a calculated κ of 1.6 to 1.8 times the measured one, though two of LaLuO₃ had a third too little. So a rise in κ that comes from adding either may not be real.", "atoms_in_the_cell": {"La": 20, "O": 65, "Si": 10, "Ta": 6}, "density_g_per_cm3": 5.772, "youngs_modulus_gpa": 83.658, "mean_coordination": 6.167, "mean_bond_length_angstrom": 2.261, "formation_energy_ev_per_atom": -3.493, "static_dielectric_constant": 17.169, "refractive_index": 1.922, "tauc_gap_ev": 5.49, "bulk_modulus_gpa": 76.842, "shear_modulus_gpa": 31.723, "electronic_dielectric_constant": 3.599, "hse06_gap_between_levels_at_gamma_ev": 5.127, "failures": [], "structure_from_the_learned_potential": {"cubic_cell_side_angstrom": 11.464, "positions_angstrom": {"La": [[2.088, 7.228, 11.415], [6.285, 6.118, 9.663], [4.754, 5.53, 3.741], [9.083, 2.45, 10.554], [5.754, 0.899, 7.037], [10.759, 2.45, 6.899], [10.379, 2.312, 2.808], [3.054, 3.385, 8.388], [7.62, 9.45, 9.163], [1.788, 7.272, 7.553], [1.357, 1.561, 11.248], [5.736, 8.146, 1.099], [3.462, 10.193, 9.479], [2.402, 1.396, 3.834], [6.262, 2.181, 2.075], [10.593, 7.221, 3.518], [11.254, 10.704, 8.329], [9.094, 6.228, 6.906], [5.693, 10.297, 4.113], [8.898, 10.183, 1.373]], "O": [[1.501, 9.581, 4.26], [10.561, 9.613, 3.06], [4.465, 0.766, 2.732], [2.047, 0.196, 1.778], [9.268, 1.735, 5.111], [7.08, 9.441, 2.448], [8.956, 10.005, 7.34], [6.72, 1.979, 11.119], [7.911, 5.024, 11.005], [3.799, 7.097, 2.222], [1.401, 1.234, 6.541], [3.371, 3.368, 10.687], [3.548, 0.562, 11.107], [8.042, 11.242, 10.882], [3.867, 9.661, 2.824], [0.577, 5.273, 2.99], [5.781, 11.167, 0.672], [3.715, 0.247, 5.568], [5.894, 9.804, 6.585], [6.65, 1.039, 4.783], [8.985, 5.43, 4.441], [4.973, 8.028, 4.688], [0.221, 0.479, 3.801], [4.361, 5.864, 11.151], [10.453, 1.531, 0.597], [2.223, 4.804, 6.604], [9.169, 8.14, 5.359], [5.984, 11.421, 9.354], [11.451, 6.264, 5.602], [9.516, 5.922, 1.83], [5.573, 5.804, 5.992], [7.04, 7.477, 7.587], [9.974, 9.487, 9.993], [2.09, 8.33, 9.521], [1.188, 2.805, 2.051], [10.544, 4.639, 10.624], [8.304, 7.819, 0.331], [5.196, 3.112, 6.66], [9.054, 7.019, 9.391], [2.698, 4.117, 3.671], [8.448, 3.449, 1.924], [8.396, 0.752, 2.821], [4.816, 4.948, 8.341], [1.245, 7.915, 2.174], [8.326, 10.616, 4.872], [2.442, 6.763, 4.605], [10.832, 10.22, 5.615], [2.371, 4.922, 1.039], [6.564, 3.957, 3.722], [3.589, 0.915, 8.013], [11.022, 7.272, 10.954], [1.34, 5.586, 9.301], [4.091, 7.848, 7.646], [3.548, 9.357, 0.296], [2.146, 10.246, 7.326], [6.707, 6.305, 2.472], [0.73, 3.044, 9.215], [5.906, 8.33, 10.229], [1.258, 11.276, 9.866], [10.593, 4.643, 7.969], [9.871, 1.314, 8.618], [4.746, 3.921, 1.537], [11.088, 8.001, 8.149], [7.332, 4.619, 7.591], [0.341, 3.396, 4.903]], "Si": [[3.844, 4.454, 0.311], [6.518, 0.393, 10.843], [5.796, 4.569, 7.066], [9.278, 9.676, 5.813], [1.691, 4.294, 2.357], [8.208, 0.736, 4.449], [0.086, 10.37, 4.114], [0.081, 4.556, 9.319], [10.4, 7.98, 9.61], [2.647, 0.232, 6.826]], "Ta": [[2.652, 8.198, 3.321], [7.951, 4.987, 2.957], [9.263, 6.219, 11.429], [5.504, 7.92, 6.525], [1.266, 5.017, 5.035], [3.731, 11.063, 1.233]]}}, "structure_relaxed_by_dft": {"cubic_cell_side_angstrom": 11.426, "positions_angstrom": {"La": [[2.076, 7.228, 11.399], [6.264, 6.112, 9.616], [4.74, 5.494, 3.731], [9.06, 2.422, 10.512], [5.734, 0.914, 6.99], [10.737, 2.461, 6.857], [10.355, 2.331, 2.794], [3.052, 3.338, 8.379], [7.587, 9.451, 9.107], [1.775, 7.217, 7.549], [1.351, 1.538, 11.205], [5.739, 8.11, 1.114], [3.454, 10.132, 9.429], [2.38, 1.401, 3.819], [6.245, 2.174, 2.067], [10.571, 7.183, 3.509], [11.232, 10.659, 8.272], [9.072, 6.213, 6.887], [5.671, 10.278, 4.097], [8.896, 10.157, 1.332]], "O": [[1.541, 9.581, 4.238], [10.542, 9.564, 3.029], [4.43, 0.777, 2.716], [2.021, 0.172, 1.758], [9.241, 1.744, 5.091], [7.048, 9.464, 2.434], [8.944, 9.946, 7.307], [6.692, 2.023, 11.054], [7.854, 5.034, 10.993], [3.803, 7.061, 2.214], [1.375, 1.195, 6.519], [3.373, 3.352, 10.66], [3.531, 0.557, 11.04], [8.025, 11.25, 10.827], [3.895, 9.621, 2.768], [0.568, 5.239, 2.985], [5.76, 11.179, 0.658], [3.701, 0.241, 5.517], [5.863, 9.804, 6.589], [6.623, 1.053, 4.731], [8.962, 5.372, 4.487], [4.866, 8.039, 4.686], [0.207, 0.486, 3.773], [4.375, 5.859, 11.116], [10.425, 1.504, 0.599], [2.192, 4.738, 6.62], [9.128, 8.095, 5.31], [5.97, 11.411, 9.295], [11.417, 6.237, 5.592], [9.487, 5.87, 1.859], [5.523, 5.818, 5.984], [7.014, 7.473, 7.55], [9.944, 9.469, 9.957], [2.014, 8.325, 9.494], [1.197, 2.793, 2.01], [10.506, 4.62, 10.634], [8.315, 7.821, 0.404], [5.153, 3.113, 6.589], [8.984, 7.004, 9.396], [2.703, 4.088, 3.656], [8.408, 3.43, 1.93], [8.393, 0.751, 2.791], [4.789, 4.912, 8.319], [1.267, 7.874, 2.204], [8.292, 10.586, 4.856], [2.452, 6.711, 4.616], [10.808, 10.164, 5.577], [2.364, 4.931, 1.023], [6.526, 3.928, 3.741], [3.576, 0.89, 7.969], [10.985, 7.247, 10.928], [1.347, 5.566, 9.312], [4.076, 7.849, 7.684], [3.531, 9.316, 0.27], [2.146, 10.168, 7.272], [6.697, 6.299, 2.516], [0.726, 3.019, 9.211], [5.914, 8.324, 10.204], [1.257, 11.233, 9.803], [10.554, 4.631, 7.975], [9.83, 1.312, 8.569], [4.722, 3.911, 1.554], [11.016, 7.928, 8.108], [7.3, 4.605, 7.553], [0.359, 3.346, 4.859]], "Si": [[3.841, 4.452, 0.314], [6.496, 0.431, 10.788], [5.762, 4.557, 7.03], [9.25, 9.629, 5.772], [1.695, 4.282, 2.338], [8.189, 0.742, 4.417], [0.102, 10.335, 4.079], [0.084, 4.538, 9.324], [10.349, 7.948, 9.584], [2.637, 0.201, 6.78]], "Ta": [[2.691, 8.168, 3.344], [7.927, 4.961, 2.992], [9.236, 6.199, 11.422], [5.458, 7.915, 6.516], [1.277, 4.986, 5.024], [3.718, 11.028, 1.216]]}}, "run_times": ["melt and quench on the learned potential PET-MAD-S 1.6 (with VASP's single points, to correct its pressure), 6 runs (96 to 102 atoms): 4,219 to 5,852 s each on 4 vCPUs (Intel Xeon).", "r²SCAN+rVV10 relaxation in VASP, 6 runs (96 to 102 atoms): 392 to 2,679 s each on 16 vCPUs (AMD EPYC, Intel Xeon).", "r²SCAN response to a field in VASP, 4 runs (101 to 102 atoms): 1,836 to 4,658 s each on 16 vCPUs (AMD EPYC, Intel Xeon).", "r²SCAN+rVV10 force constants in VASP, 4 runs (101 to 102 atoms): 759 to 1,342 s each on 16 vCPUs (AMD EPYC).", "r²SCAN+rVV10 elastic constants in VASP, 6 runs (96 to 102 atoms): 1,430 to 4,314 s each on 16 vCPUs (AMD EPYC, Intel Xeon).", "HSE06 levels in VASP, 4 runs (101 to 102 atoms): 281 to 491 s each on 16 vCPUs (AMD EPYC, Intel Xeon).", "r²SCAN optical spectrum in VASP, 4 runs (101 to 102 atoms): 1,002 to 1,292 s each on 16 vCPUs (AMD EPYC, Intel Xeon)."]}